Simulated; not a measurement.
{"formula": "Ba2PrSbO6", "space_group": "R-3", "property": "Seebeck coefficient against doping and temperature", "of": {"carriers": "holes"}, "method": {"name": "Boltzmann equation at a constant relaxation time, on HSE06's bands without spin–orbit coupling, as our own script fitted them to its levels and r²SCAN's", "program": "Our DFT code and BoltzTraP2 26.3.1", "known_error": "In our only tests with gaps over 1 eV in r²SCAN, on three oxides and TiCoSb, whose gaps reach 2.2 eV, it fell short of all 14 measured coefficients, typically by a third. Those tests were with spin–orbit coupling."}, "notes": ["BoltzTraP2 interpolated the bands from 318 k-points that symmetry leaves distinct, and misses further points near the edges by about 1 meV.", "Each mass is that of one parabolic band with as many holes and the same conductivity or Seebeck coefficient.", "The values without an axis are for grains of all orientations side by side.", "While one sign of carrier conducts, the coefficient depends on how the relaxation time changes with energy, and not on its length. The second set of values has scattering in proportion to the density of states, which in doped crystals missed measurements by more, nearly always falling short, and sometimes had the wrong sign.", "Doping only moves the Fermi level in the static crystal's bands, which is crude at 10²¹ per cm³. Phonon drag and polarons are left out, and whether the crystal can be so doped or so heated isn't calculated.", "The remaining notes are on the crystal's structure and ground state.", "Pr is calculated as trivalent, with its 4f electrons held in the core, so their moment and levels are left out. Its PAW file is pslibrary's, regenerated with an added f projector that was set by agreement with VASP.", "Pr's filled 4f level can really lie above the anions' bands, and narrow the gap greatly.", "The gap in r²SCAN is usually too narrow, unless a real 4f level lies inside it.", "The ground state's values with spin–orbit coupling are our DFT code's without it, plus the changes that VASP finds in r²SCAN, since our DFT code can't add it with our PAW files that hold 4f electrons in the core."], "caution": "Some of these results are doubtful; see the notes after them.", "values": {"net_doping_per_cm3": [1e+18, 1e+19, 1e+20, 1e+21], "seebeck_coefficient_microvolt_per_K": {"300 K": [778, 580, 382, 187], "600 K": [840, 642, 444, 246], "900 K": [880, 682, 483, 286]}, "seebeck_coefficient_with_scattering_by_density_of_states_microvolt_per_K": {"300 K": [739, 541, 343, 150], "600 K": [814, 615, 417, 222], "900 K": [864, 666, 468, 272]}, "seebeck_coefficient_by_axis_microvolt_per_K": {"a": {"300 K": [778, 580, 382, 187], "600 K": [837, 639, 441, 243], "900 K": [876, 678, 479, 282]}, "c": {"300 K": [779, 581, 383, 188], "600 K": [846, 648, 450, 253], "900 K": [888, 689, 491, 294]}}, "conductivity_over_relaxation_time_1e18_per_ohm_m_s": {"300 K": [0.0078, 0.078, 0.78, 7.8], "600 K": [0.0066, 0.066, 0.66, 6.4], "900 K": [0.0056, 0.056, 0.56, 5.5]}, "conductivity_over_relaxation_time_by_axis_1e18_per_ohm_m_s": {"a": {"300 K": [0.0078, 0.078, 0.78, 7.8], "600 K": [0.0065, 0.065, 0.65, 6.3], "900 K": [0.0055, 0.055, 0.54, 5.3]}, "c": {"300 K": [0.0078, 0.078, 0.78, 7.8], "600 K": [0.0067, 0.067, 0.67, 6.5], "900 K": [0.006, 0.06, 0.6, 5.8]}}, "fermi_level_below_the_valence_band_top_eV": {"300 K": [-0.17, -0.11, -0.05, 0.02], "600 K": [-0.4, -0.28, -0.16, -0.03], "900 K": [-0.64, -0.46, -0.28, -0.1]}, "conductivity_mass_in_electron_masses": {"300 K": [3.6, 3.6, 3.6, 3.6], "600 K": [4.3, 4.3, 4.3, 4.4], "900 K": [5.0, 5.0, 5.0, 5.1]}, "seebeck_mass_in_electron_masses": {"300 K": [9.1, 9.1, 9.0, 8.6], "600 K": [7.3, 7.4, 7.3, 7.1], "900 K": [6.6, 6.7, 6.6, 6.5]}, "highest_power_factor_over_relaxation_time_1e10_W_per_m_K2_s": {"300 K": 27, "600 K": 39, "900 K": 45}, "doping_at_that_power_factor_per_cm3": {"300 K": 1e+21, "600 K": 1e+21, "900 K": 1e+21}, "seebeck_coefficient_at_that_power_factor_microvolt_per_K": {"300 K": 187, "600 K": 246, "900 K": 286}, "gap_of_these_bands_eV": 5.71}, "structure": {"cell": {"a": 6.116, "c": 14.831}, "sites": [["Ba", "6c", 0, 0, 0.2514], ["Pr", "3a", 0, 0, 0], ["Sb", "3b", 0, 0, 0.5], ["O", "18f", 0.0296, 0.4686, 0.2441]], "relaxed_in": "r²SCAN", "starting_structure": "a calculated one from the Materials Project"}, "ground_state": {"method": "r²SCAN", "program": "our DFT code", "energy_above_hull_meV_per_atom": 0, "magnetic_order_without_4f_moments": "none"}, "notes_on_the_results": {"notes": ["The bands are r²SCAN's, corrected by a fit to HSE06's own levels at 54 k-points. Near the edges the fit misses a point that is left out of it by about 3 meV, on average.", "The bands have a gap of 5.71 eV, against a gap of 4.77 eV in r²SCAN. The 4f electrons of Pr are held in the core. That leaves out their moments, which would scatter the carriers, and their levels, which may lie in the gap and trap them.", "Within 0.3 eV of their top, the valence bands have maxima at the zone-boundary point k = (0, 0.5, 1) (3 valleys) and at Γ (one valley, shared by 2 bands, 0.12 eV lower). Here k is in the reciprocal axes of the conventional cell. Valleys with a barrier of under 15 meV between them count as one.", "These bands leave out spin–orbit coupling, which our DFT code can't give with the PAW files that we made to hold 4f in the core. It would change the coefficient wherever it splits or moves a band's edge. In VASP's r²SCAN, the bands have a gap of 4.75 eV with it, and a gap of 4.75 eV without.", "The highest power factor is sought among the dopings of 10¹⁷ to 10²¹ per cm³ that give the coefficient the carriers' own sign, and leave the Fermi level within 0.5 eV of the gap. At 300, 600 and 900 K it is still rising at one of those limits."]}, "run_times": {"this_property": ["Our DFT code, r²SCAN single point with band energies, 3 runs (10 atoms, 4×4×4 k-mesh): from 5 s (bands at 4 k-points) to 15 s (bands at 40 k-points) on 4 vCPUs (AMD EPYC), summing to 29 s.", "Our DFT code, r²SCAN single point with band energies, 2 runs (10 atoms, 4×4×4 k-mesh): 8 s (bands at 173 k-points) and 9 s (bands at 218 k-points) on 16 vCPUs (AMD EPYC).", "Gaussian-process model of a hybrid's correction to the bands, 3 runs: 2 to 3 s each on 4 vCPUs (Intel Xeon), summing to 8 s.", "Our DFT code, HSE06 single point with band energies, 2 runs (10 atoms, 3×3×3 k-mesh, light settings): 77 s (bands at 20 k-points) and 2.1 min (bands at 28 k-points) on 16 vCPUs (AMD EPYC).", "BoltzTraP2, band interpolation and Boltzmann transport (10 atoms, 15 bands, 318 irreducible k-points): 7 s on 4 vCPUs (Intel Xeon).", "BoltzTraP2, band interpolation and search for valleys (10 atoms, 15 bands, 318 irreducible k-points): 2 s on 4 vCPUs (Intel Xeon).", "Together these used 61 vCPU-minutes."]}}